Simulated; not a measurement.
{"material": "amorphous Hf₇₆La₁₄Al₁₀ oxide", "family": "amorphous high-κ oxides", "design": {"base": "Hf", "second": "Al", "second_percent": 10, "third": "La", "third_percent": 14, "fourth": null, "fourth_percent": 0, "nitrogen": 0}, "nominal_atomic_percent": {"Al": 3.47, "Hf": 26.39, "La": 4.86, "O": 65.28}, "method": "One cell of this glass, which learned potentials quenched from the melt and DFT then relaxed. One cell's values scatter about the glass's. Springs kept the hot anions from pairing. So fast a quench leaves more disorder than a real glass has, and the composition may really crystallise or unmix. VASP then calculated the cells in r²SCAN+rVV10 at one k-point, without spin. A cell counts as relaxed if no force is over 0.15 eV/Å. A learned potential proposes how the ions follow a strain or a field, and directions in which it slides are pinned. That can leave one cell's modulus a fifth too high. The moduli are Voigt's averages, an upper bound. Neighbours are counted within 1.32 times the cation's usual distance to its three nearest anions, and their means are over the cations. The mean bond length averages each kind of bond's median. The formation energy is from the elements' crystals and molecules, whose runs had their own cutoff and k-meshes, with no correction. The electrons' responses are plain r²SCAN's. The spectrum is of independent electrons on a finer mesh, with the empty bands raised by HSE06's shift. Tauc's line is fitted where α is 30,000 to 200,000 per cm, and no gap is given where it ends well below the cells' lowest transitions. The index is at 633 nm, from ε∞ in a finite field, with that spectrum's dispersion.", "check_against_measurements": {"summary": "Against measurements on dense films and bulk glasses of oxides and oxynitrides, this method's mean error, and its root-mean-square error in a change, were: density 1% low and 5% (45 cases); Young's modulus 18% low and 21% (29 cases); index 1% high and 3% (34 cases); dielectric constant κ 3% low and 37% (76 cases); Tauc gap 13% low and 23% (31 cases, and 1 with no value). Over amorphous materials of all sorts, they were 1% high and 2% for 50 bond lengths, and 1% high and 13% for 53 coordination numbers. No formation energy or thermal conductivity was compared.", "properties": {"density": {"bar": "met", "least_change_taken_as_resolved": "12%"}, "Young's modulus": {"bar": "missed, with an error in a change of 21% (23% among films), against a bar of 11% and 64% for predicting no change", "least_change_taken_as_resolved": "26%"}, "refractive index": {"bar": "missed, with an error in a change of 4.1% among films, against a bar of 3.5% and 19% for predicting no change", "least_change_taken_as_resolved": "7%"}, "dielectric constant κ": {"bar": "missed, with an error in a change of 37% (45% among films), against a bar of 15% and 90% for predicting no change", "least_change_taken_as_resolved": "57%"}, "Tauc gap": {"bar": "missed, with an error in a change of 23%, against a bar of 9% and 39% for predicting no change", "least_change_taken_as_resolved": "26%"}, "mean bond length": {"bar": "missed, with an error in a change of 2.7% among films, against a bar of 2% and 22% for predicting no change", "least_change_taken_as_resolved": "4%"}, "mean coordination number": {"bar": "missed, with an error in a change of 13% (15% among films), against a bar of 10% and 69% for predicting no change", "least_change_taken_as_resolved": "17%"}}}, "atoms_in_the_cell": {"Al": 4, "Hf": 26, "La": 4, "O": 64}, "density_g_per_cm3": 8.587, "youngs_modulus_gpa": 141.928, "mean_coordination": 6.353, "mean_bond_length_angstrom": 2.145, "formation_energy_ev_per_atom": -3.717, "bulk_modulus_gpa": 140.985, "shear_modulus_gpa": 53.268, "failures": [], "structure_from_the_learned_potential": {"cubic_cell_side_angstrom": 10.725, "positions_angstrom": {"Al": [[3.347, 6.786, 0.192], [0.126, 4.854, 9.257], [10.646, 5.9, 6.311], [6.231, 6.715, 6.872]], "Hf": [[3.978, 0.847, 10.714], [5.718, 5.904, 2.062], [8.95, 9.341, 1.235], [5.995, 8.431, 9.893], [5.07, 4.169, 7.487], [3.287, 5.645, 4.358], [8.798, 5.172, 1.404], [9.688, 0.713, 5.111], [4.34, 2.85, 2.835], [1.587, 0.334, 7.504], [8.132, 5.428, 8.534], [3.791, 0.268, 5.12], [0.708, 7.199, 1.601], [6.616, 0.467, 2.623], [2.161, 3.538, 6.843], [9.384, 1.943, 1.77], [1.396, 0.779, 2.878], [6.716, 9.662, 5.665], [1.992, 4.104, 0.887], [1.467, 8.471, 4.575], [9.529, 1.918, 8.136], [4.272, 8.822, 2.445], [6.105, 0.902, 8.118], [6.787, 3.004, 10.524], [0.349, 4.091, 3.695], [0.961, 10.333, 10.457]], "La": [[9.407, 8.846, 8.199], [7.408, 3.531, 4.818], [8.8, 7.447, 4.137], [2.621, 7.427, 7.734]], "O": [[5.127, 4.552, 3.504], [7.695, 1.785, 9.064], [3.409, 2.584, 0.989], [4.133, 7.529, 9.551], [2.881, 9.741, 3.588], [1.716, 6.096, 10.64], [7.43, 10.11, 7.564], [0.706, 2.554, 1.902], [8.617, 9.72, 5.147], [0.958, 5.455, 7.781], [9.469, 5.741, 10.073], [2.327, 0.148, 1.146], [9.23, 6.578, 7.319], [6.456, 4.347, 9.024], [3.969, 5.334, 0.996], [0.753, 2.283, 7.561], [0.01, 8.473, 3.056], [10.272, 0.631, 9.586], [2.762, 8.096, 1.258], [10.286, 0.112, 7.016], [0.017, 8.637, 0.217], [0.914, 3.587, 10.104], [5.143, 10.585, 6.569], [6.901, 4.967, 0.666], [7.624, 9.296, 2.705], [5.429, 9.914, 4.034], [9.491, 3.951, 8.281], [6.894, 7.24, 8.458], [5.929, 2.471, 6.859], [9.708, 5.224, 4.901], [0.245, 5.164, 1.833], [5.99, 2.346, 1.588], [8.757, 3.218, 0.374], [7.499, 5.779, 3.038], [0.228, 7.638, 5.89], [6.689, 7.747, 5.589], [5.171, 2.05, 9.6], [2.493, 9.738, 6.22], [8.344, 1.32, 3.553], [3.026, 1.591, 3.715], [10.459, 0.131, 1.632], [1.77, 6.748, 3.344], [5.013, 10.49, 1.454], [1.365, 4.819, 5.385], [0.218, 2.191, 4.317], [6.975, 5.124, 6.613], [5.579, 7.739, 1.042], [4.648, 6.209, 7.217], [3.319, 3.938, 8.351], [5.61, 1.74, 4.032], [2.533, 0.555, 9.322], [4.595, 7.061, 3.381], [9.226, 7.156, 1.665], [2.896, 1.583, 6.437], [7.977, 0.582, 1.067], [1.119, 9.265, 8.607], [2.91, 7.251, 5.508], [2.483, 4.158, 3.057], [7.955, 8.915, 10.285], [8.709, 2.085, 6.253], [5.226, 10.21, 9.475], [3.835, 4.155, 5.736], [0.636, 10.473, 4.459], [9.112, 3.703, 2.876]]}}, "structure_relaxed_by_dft": {"cubic_cell_side_angstrom": 10.696, "positions_angstrom": {"Al": [[3.267, 6.73, 0.136], [0.25, 4.975, 9.318], [10.632, 5.878, 6.297], [6.242, 6.69, 6.865]], "Hf": [[3.959, 0.823, 10.645], [5.685, 5.889, 2.042], [8.931, 9.326, 1.246], [5.978, 8.412, 9.86], [5.072, 4.17, 7.512], [3.281, 5.61, 4.336], [8.76, 5.169, 1.408], [9.639, 0.709, 5.135], [4.299, 2.833, 2.819], [1.585, 0.317, 7.432], [8.157, 5.397, 8.525], [3.802, 0.299, 5.06], [0.689, 7.189, 1.618], [6.58, 0.46, 2.611], [2.181, 3.532, 6.843], [9.365, 1.948, 1.799], [1.365, 0.714, 2.888], [6.693, 9.632, 5.619], [1.978, 4.029, 0.866], [1.486, 8.447, 4.582], [9.545, 1.969, 8.161], [4.243, 8.791, 2.401], [6.105, 0.905, 8.078], [6.788, 2.972, 10.51], [0.35, 4.072, 3.662], [0.958, 10.313, 10.411]], "La": [[9.354, 8.813, 8.169], [7.355, 3.504, 4.827], [8.783, 7.424, 4.149], [2.619, 7.446, 7.688]], "O": [[5.097, 4.535, 3.481], [7.689, 1.776, 9.037], [3.425, 2.562, 0.958], [4.106, 7.531, 9.537], [2.84, 9.729, 3.536], [1.629, 6.049, 10.495], [7.391, 10.062, 7.53], [0.723, 2.546, 1.872], [8.622, 9.658, 5.179], [0.996, 5.47, 7.751], [9.462, 5.767, 10.076], [2.329, 0.136, 1.126], [9.206, 6.562, 7.272], [6.484, 4.326, 9.013], [3.905, 5.315, 0.97], [0.778, 2.259, 7.508], [0.038, 8.509, 3.05], [10.235, 0.677, 9.623], [2.711, 8.019, 1.239], [10.228, 0.133, 7.05], [0.003, 8.625, 0.225], [0.892, 3.546, 10.049], [5.149, 10.596, 6.511], [6.867, 4.943, 0.662], [7.604, 9.281, 2.729], [5.387, 9.844, 3.988], [9.54, 3.988, 8.265], [6.903, 7.226, 8.449], [5.934, 2.486, 6.825], [9.7, 5.228, 4.87], [0.243, 5.143, 1.813], [5.994, 2.349, 1.625], [8.755, 3.217, 0.385], [7.457, 5.79, 3.017], [0.261, 7.62, 5.906], [6.665, 7.719, 5.57], [5.176, 2.045, 9.575], [2.546, 9.681, 6.201], [8.265, 1.305, 3.593], [2.965, 1.6, 3.688], [10.422, 0.135, 1.664], [1.723, 6.702, 3.359], [5.005, 10.452, 1.412], [1.358, 4.768, 5.367], [0.138, 2.137, 4.199], [6.968, 5.1, 6.602], [5.581, 7.728, 1.045], [4.658, 6.2, 7.249], [3.321, 3.906, 8.373], [5.505, 1.675, 4.042], [2.521, 0.548, 9.255], [4.536, 7.037, 3.34], [9.213, 7.151, 1.701], [2.904, 1.586, 6.392], [7.957, 0.6, 1.075], [1.098, 9.247, 8.578], [2.94, 7.22, 5.478], [2.47, 4.129, 3.038], [7.919, 8.906, 10.279], [8.705, 2.112, 6.266], [5.199, 10.185, 9.414], [3.848, 4.166, 5.746], [0.666, 10.459, 4.566], [9.072, 3.704, 2.876]]}}, "run_times": ["melt and quench on the learned potential PET-MAD-S 1.6 (with VASP's single points, to correct its pressure), 6 runs (98 atoms): 3,869 to 9,129 s each on 4 vCPUs (AMD EPYC, Intel Xeon).", "r²SCAN+rVV10 relaxation in VASP, 6 runs (98 atoms): 571 to 8,582 s each on 16 vCPUs (AMD EPYC).", "r²SCAN response to a field in VASP, 4 runs (98 atoms): 1,157 to 2,468 s each on 16 vCPUs (AMD EPYC, Intel Xeon).", "r²SCAN+rVV10 force constants in VASP, 4 runs (98 atoms): 894 to 2,501 s each on 16 vCPUs (AMD EPYC).", "r²SCAN+rVV10 elastic constants in VASP, 6 runs (98 atoms): 1,133 to 1,639 s each on 16 vCPUs (AMD EPYC).", "HSE06 levels in VASP, 4 runs (98 atoms): 209 to 453 s each on 16 vCPUs (AMD EPYC, Intel Xeon).", "r²SCAN optical spectrum in VASP, 4 runs (98 atoms): 553 to 1,128 s each on 16 vCPUs (AMD EPYC, Intel Xeon)."]}